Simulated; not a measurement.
{"series": "Capture at the (+1/0) level of defects on a site of N in cubic BN", "what_changes": "the atom that is put in", "about": "These values are gathered from the members' own records, and the series may have further members that aren't given here. A pair of members is compared in the methods that have both. The methods disagree on it if two put it in opposite orders, each by more than any stated margin, and it's otherwise too close to tell if one is within that margin. Signs are counted likewise. A percentage is null where the mean size is within the margin. Agreement between methods doesn't show that they're right.", "quantities": [{"quantity": "the level above the valence band, in eV", "methods_and_checks": ["DFT, in supercells of 120 to 224 sites, with the screened hybrid HSE06, r²SCAN with 1/ε∞ of exact exchange (DD-r²SCAN), the middle-range hybrid HISS and plain r²SCAN. Each has its own band edges and its own curves, along the line between the two charges' minima. A small v is a vacancy. HSE06's levels passed their lab check, missing 55 measured ones, mostly in Si, Ge and GaN, by 0.13 eV on average (10% of the gap), while HISS's and r²SCAN's failed it. HSE06's differences within a host missed by 0.14 eV, nearly their own mean size, its only three in oxides were about 0.4 eV too shallow, and no gate oxide or silicon nitride was checked."], "members": [{"member": "v_N", "note": "Its own record has further notes.", "HSE06": 4.66, "DD-r²SCAN": 5.06, "HISS": 5.24, "r²SCAN": 3.98}, {"member": "B_N", "note": "Its own record has further notes.", "HSE06": 1.34, "DD-r²SCAN": 1.66, "HISS": 1.71, "r²SCAN": 0.81}, {"member": "C_N", "note": "It's outside the gap in r²SCAN.", "HSE06": 0.31, "DD-r²SCAN": 0.61, "HISS": 0.65}, {"member": "O_N", "note": "0 is never the stable charge. Its own record has further notes.", "HSE06": 5.42, "DD-r²SCAN": 5.88, "HISS": 6.06, "r²SCAN": 4.77}]}, {"quantity": "the mean of the two charges' relaxation energies, in eV", "methods_and_checks": ["DFT, in supercells of 120 to 224 sites, with the screened hybrid HSE06, r²SCAN with 1/ε∞ of exact exchange (DD-r²SCAN), the middle-range hybrid HISS and plain r²SCAN. Each has its own band edges and its own curves, along the line between the two charges' minima. A small v is a vacancy. These missed their lab check: 20 in HSE06, mostly in GaN, were too large by 0.17 eV on average (53% of their mean), as an offset and not a factor, though changes within a host were good to 28%."], "members": [{"member": "v_N", "note": "Its own record has further notes.", "HSE06": 0.89, "DD-r²SCAN": 0.91, "HISS": 0.94, "r²SCAN": 0.86}, {"member": "B_N", "note": "Its own record has further notes. DD-r²SCAN's rests on an extended curve. In HSE06, DD-r²SCAN and HISS B_N(+1) changes its electronic state on the way to the valence band, probably as its remaining electron hops to the carrier's atom.", "HSE06": 1.06, "DD-r²SCAN": 1.18, "HISS": 1.27, "r²SCAN": 0.86}, {"member": "C_N", "note": "HSE06's and r²SCAN's rest on an extended curve.", "HSE06": 0.83, "DD-r²SCAN": 0.86, "HISS": 1.08, "r²SCAN": 0.3}, {"member": "O_N", "note": "0 is never the stable charge. Its own record has further notes. HSE06's, DD-r²SCAN's, HISS's and r²SCAN's rest on an extended curve.", "HSE06": 0.95, "DD-r²SCAN": 1.08, "HISS": 1.16, "r²SCAN": 0.9}], "agreement": {"margin": 0.03, "all methods": {"on_each_member's_sign": {"agree": 4, "disagree": 0}, "on_each_pair's_order": {"agree": 3, "too_close_to_tell": 1}}, "DD-r²SCAN against HSE06": {"on_each_member's_sign": {"agree": 4, "disagree": 0}, "on_each_pair's_order": {"agree": 6, "disagree": 0}, "mean_difference": 0.075, "mean_absolute_difference_as_percent_of_the_mean_size": 8.0, "mean_absolute_difference_in_changes_between_members_as_percent_of_their_mean_size": 56.0}, "HISS against HSE06": {"on_each_member's_sign": {"agree": 4, "disagree": 0}, "on_each_pair's_order": {"agree": 5, "disagree": 1}, "mean_difference": 0.18, "mean_absolute_difference_as_percent_of_the_mean_size": 19.3, "mean_absolute_difference_in_changes_between_members_as_percent_of_their_mean_size": 80.0}, "r²SCAN against HSE06": {"on_each_member's_sign": {"agree": 4, "disagree": 0}, "on_each_pair's_order": {"agree": 4, "disagree": 1, "too_close_to_tell": 1}, "mean_difference": -0.203, "mean_absolute_difference_as_percent_of_the_mean_size": 21.7, "mean_absolute_difference_in_changes_between_members_as_percent_of_their_mean_size": 220.0}}}, {"quantity": "the classical barrier to capturing an electron, in eV, where the level is in the gap and the curves give one under 2.5", "methods_and_checks": ["DFT, in supercells of 120 to 224 sites, with the screened hybrid HSE06, r²SCAN with 1/ε∞ of exact exchange (DD-r²SCAN), the middle-range hybrid HISS and plain r²SCAN. Each has its own band edges and its own curves, along the line between the two charges' minima. A small v is a vacancy. These missed their lab check: half of 16 in HSE06 were 0.12 to 2.3 eV where the measured activation energy is under 0.09, so a high one doesn't show that the real capture is slow."], "members": [{"member": "v_N", "note": "Its own record has further notes. HSE06's and r²SCAN's rest on an extended curve.", "HSE06": 0.05, "r²SCAN": 0.03}, {"member": "B_N", "note": "Its own record has further notes. HSE06's, HISS's and r²SCAN's rest on an extended curve."}, {"member": "C_N", "note": "HSE06's is over 2.5."}, {"member": "O_N", "note": "0 is never the stable charge. Its own record has further notes. HSE06's, DD-r²SCAN's, HISS's and r²SCAN's rest on an extended curve.", "DD-r²SCAN": 0.02, "HISS": 0.09}]}, {"quantity": "the classical barrier to capturing a hole, in eV, where the level is in the gap and the curves give one under 2.5", "methods_and_checks": ["DFT, in supercells of 120 to 224 sites, with the screened hybrid HSE06, r²SCAN with 1/ε∞ of exact exchange (DD-r²SCAN), the middle-range hybrid HISS and plain r²SCAN. Each has its own band edges and its own curves, along the line between the two charges' minima. A small v is a vacancy. These missed their lab check: half of 16 in HSE06 were 0.12 to 2.3 eV where the measured activation energy is under 0.09, so a high one doesn't show that the real capture is slow."], "members": [{"member": "v_N", "note": "Its own record has further notes. r²SCAN's rests on an extended curve."}, {"member": "B_N", "note": "Its own record has further notes. HSE06's, DD-r²SCAN's, HISS's and r²SCAN's rest on an extended curve. In HSE06, DD-r²SCAN and HISS B_N(+1) changes its electronic state on the way to the valence band, probably as its remaining electron hops to the carrier's atom.", "HSE06": 0.07, "r²SCAN": 0.02}, {"member": "C_N", "note": "HSE06's rests on an extended curve.", "HSE06": 0.06, "DD-r²SCAN": 0.0, "HISS": 0.03}, {"member": "O_N", "note": "0 is never the stable charge. Its own record has further notes. HSE06's is over 2.5."}]}]}